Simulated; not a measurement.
{"formula": "Cs2TlMoF6", "space_group": "Fm-3m", "property": "electric field gradients and quadrupole couplings", "method": {"name": "r²SCAN+U (U = 2.7 eV on Mo)", "program": "dft", "known_error": "In our tests on 74 crystals, none a known magnet or with a U, 83 quadrupole couplings lay typically 10% from the measured ones, but small ones can be far off, and in four salts with nearly degenerate d orbitals Fe's Mössbauer splittings were mostly 1.6 to 3 times too large."}, "notes": ["The gradients are for atoms at rest. Vzz is the tensor's principal value of largest size.", "Spin–orbit coupling is left out, which can move the gradients at and beside Tl. In our tests it moved some heavy elements' by next to nothing, and Bi's in Bi₂Se₃ by over half.", "The gradients are those of the magnetic state, whose order, uneven filling of the orbitals or slight distortion can give a site a gradient or an asymmetry that the structure's symmetry forbids. Where it makes a site's atoms differ, the largest is given.", "The remaining notes are on the crystal's structure and ground state.", "The gap in r²SCAN+U may be too narrow, but a U on Mo or W can also open a gap in a crystal that is really a metal.", "r²SCAN+U can choose the wrong magnetic order, or give one to a crystal that really has none."], "caution": "The crystal's structure or ground state is in some doubt; see the notes after the results.", "structure": {"cell": {"a": 9.421}, "sites": [["Cs", "8c", 0.25, 0.25, 0.25], ["Tl", "4a", 0, 0, 0], ["Mo", "4b", 0.5, 0.5, 0.5], ["F", "24e", 0.2808, 0, 0]], "relaxed_in": "r²SCAN+U (U = 2.7 eV on Mo)", "starting_structure": "a measured one from the Crystallography Open Database"}, "values": {"sites": {"Cs": {"Vzz_1e21_V_per_m2": 0.0}, "Tl": {"Vzz_1e21_V_per_m2": 0.0}, "Mo": {"Vzz_1e21_V_per_m2": 0.0}, "F": {"Vzz_1e21_V_per_m2": 7.07, "asymmetry": 0.0, "Vzz_axis": "along ⟨100⟩ (towards a neighbouring Mo)"}}}, "ground_state": {"method": "r²SCAN+U", "program": "dft", "energy_above_hull_meV_per_atom": 0, "magnetic_order": "ferromagnetic", "kind_of_order_is_decided_in_this_method": false}, "notes_on_the_results": {"notes": ["Among the atoms of F, Vzz lies along 3 different directions.", "By Löwdin's projections, F's p orbital along the axis of Vzz holds 1.80 electrons, and the two across it 1.91 each on average. These counts move charge from anions to cations, so they compare only between sites with like neighbours, and to about 0.03 electron. In our tests an imbalance of under 0.2 electron followed the gradient poorly.", "The remaining notes are on the crystal's structure and ground state.", "The magnetic order is undecided, since the lowest states are too close to rank with confidence.", "The gap depends on the order: in r²SCAN+U and on the same k-points, another state, with opposed spins and no net moment, has a gap that is 0.11 eV wider."]}, "run_times": {"this_property": ["r²SCAN+U single point with electric field gradients (10 atoms, 6×6×6 k-mesh, spin-polarised): 15 s on 4 vCPUs (AMD EPYC).", "r²SCAN+U single point (10 atoms, 6×6×6 k-mesh, spin-polarised): 17 s on 4 vCPUs (AMD EPYC).", "Together these used 2.1 vCPU-minutes."]}}